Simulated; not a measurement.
{"formula": "YPdIn5", "space_group": "P4/mmm", "property": "Bader charges", "method": {"name": "r²SCAN, with Bader's analysis of the density", "program": "our DFT code", "known_error": "In our tests on over 100 crystals, our DFT code's and VASP's mean charges of an element differed by 0.01 e in the median, and by about 0.3 e at most, in perchlorates, where our DFT code's match a calculation with all the electrons."}, "notes": ["Sites are numbered by element in the order of the structure's list, and are given only where an element's atoms differ by 0.05 e or more.", "A Bader charge is not an oxidation state: in a salt it's usually smaller, and in an alloy it also counts how the atoms share the space.", "Our own script averages the atoms' charges, and gives any maximum of the density on a bond between two like atoms of a non-metal or metalloid to those atoms.", "Electrons between the atoms, as in an electride, count as an atom's unless the density has a maximum there."], "structure": {"cell": {"a": 4.693, "c": 7.416}, "sites": [["Y", "1a", 0, 0, 0], ["Pd", "1b", 0, 0, 0.5], ["In", "1c", 0.5, 0.5, 0], ["In", "4i", 0, 0.5, 0.2968]], "relaxed_in": "r²SCAN", "starting_structure": "a calculated one from the Open Quantum Materials Database"}, "values": {"mean_charges_e": {"Y": 1.48, "Pd": -0.87, "In": -0.12}, "charges_of_unlike_sites_e": {"In1": -0.44, "In2": -0.04}, "mean_basin_volumes_Å3": {"Y": 17.0, "Pd": 21.4, "In": 25.0}}, "ground_state": {"method": "r²SCAN", "program": "our DFT code", "energy_above_hull_meV_per_atom": 9, "magnetic_order": "none"}, "run_times": {"this_property": ["Our DFT code, r²SCAN single point with Bader charges (7 atoms, 576 k-points): 23 s on 4 vCPUs (AMD EPYC)."]}}